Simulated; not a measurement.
{"formula": "MgPt3Zn2", "space_group": "Cmmm", "property": "plasma frequency and Fermi velocity", "method": {"name": "r²SCAN", "program": "The DFT code and BoltzTraP2 26.3.1", "known_error": "In our tests on 28 metals, its plasma frequencies missed the measured ones by 13% in the median and were mostly too high, most of all in the magnets Fe and FeSn, at 1.7 and 2.6 times the measured."}, "notes": ["BoltzTraP2 interpolated the bands from 1367 irreducible k-points. The sums over the Fermi surface are at 300 K, without spin–orbit coupling. The plasma frequency is Drude's, unscreened. All electrons are taken to have one mean free path λ, which isn't calculated. Correlations that make electrons heavier are left out."], "structure": {"cell": {"a": 4.077, "b": 12.229, "c": 7.007}, "sites": [["Mg", "4i", 0, 0.1639, 0], ["Pt", "4k", 0, 0, 0.2591], ["Pt", "8n", 0, 0.3343, 0.2577], ["Zn", "2b", 0.5, 0, 0], ["Zn", "2c", 0.5, 0, 0.5], ["Zn", "4j", 0, 0.1681, 0.5]], "relaxed_in": "r²SCAN", "starting_structure": "a calculated one from the Alexandria database"}, "values": {"plasma_frequency_eV": 6.75, "rms_fermi_velocity_1e5_m_per_s": 10.8, "resistivity_times_mean_free_path_1e-16_ohm_m2": 12.2, "lowest_plasma_frequency_eV": 6.2, "highest_plasma_frequency_eV": 7.66, "resistivity_times_mean_free_path_along_best_axis_1e-16_ohm_m2": 9.66, "resistivity_times_mean_free_path_along_worst_axis_1e-16_ohm_m2": 14.5}, "ground_state": {"method": "r²SCAN", "program": "dft", "energy_above_hull_meV_per_atom": 2, "magnetic_order": "none"}, "notes_on_the_results": {"notes": ["The plasma frequency is 7.66 eV along c, 6.28 along a and 6.20 along b, with a root mean square of 6.75. On their own k-mesh, these sums have 0.22 states per eV and atom at the Fermi level.", "The resistivity times λ is 9.66 × 10⁻¹⁶ Ω m² along c, 13.8 along a and 14.5 along b, with a harmonic mean of 12.2."]}, "run_times": {"this_property": ["r²SCAN single point with band energies, 8 runs (12 atoms, 240 k-points): from 10 s (bands at 204 k-points) to 27 s (bands at 684 k-points) on 16 vCPUs, summing to 2.2 min.", "BoltzTraP2, band interpolation and Boltzmann transport, 4 runs (12 atoms, 7 bands): from 12 s (88 irreducible k-points) to 19 s (1,367 irreducible k-points) on 4 vCPUs (Intel Xeon), summing to 57 s.", "Together these used 39 vCPU-minutes."]}}